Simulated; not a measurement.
{"formula": "Mn5Ga2B2", "space_group": "Cmce", "property": "surface energy and work function", "of": {"face": "(1 0 0)", "termination": "Ga, with 2 Mn at 1.68 Å beneath it as cut"}, "method": {"name": "r²SCAN on a slab", "program": "dft", "known_error": "In our r²SCAN tests on four faces of Fe and Ni, work functions were 0.25 to 1.0 eV too low, and Fe's mean surface energy matched measurement; other magnets' are untested."}, "notes": ["The slab was started in the crystal's magnetic order, and no other was tried at the face.", "The surface stress is rough: in our test on one face of a metal, it went from 0.8 to 1.9 N/m with the mesh and the thickness.", "The moments are sizes, for each element's outermost atoms, however deep those lie. Each is within a sphere whose radius is about 0.4 of its atom's shortest bond, so a change in that bond at the face changes the value by that alone.", "The cut breaks 26.1 Ga–Ga (2.80 to 2.82 Å) and 26.1 Mn–Ga (2.58 Å) bonds per nm², for the two new faces together.", "The slab is bare and stoichiometric. A learned potential (PET-OMat) chose its cut and starting positions, from which r²SCAN relaxed it. A reconstruction may have been missed, and no other thickness was tried.", "The remaining notes are on the crystal's structure and ground state.", "r²SCAN can give a metal moments that are too large, or that the real one lacks, and can choose the wrong order."], "values": {"surface_energy_J_per_m2": 1.81, "work_function_eV": 4.58, "tensile_surface_stress_averaged_over_directions_N_per_m": 1.1, "outer_atoms_move_out_from_slab_middle_A": {"Ga": -0.06}, "moment_within_spheres_of_topmost_atoms_μB": {"Mn": 3.03}, "their_moment_within_spheres_in_the_crystal_μB": {"Mn": 2.79}}, "structure": {"cell": {"a": 13.478, "b": 5.558, "c": 5.52}, "sites": [["Mn", "4a", 0, 0, 0], ["Mn", "16g", 0.1073, 0.1759, 0.3193], ["Ga", "8d", 0.2321, 0, 0], ["B", "8f", 0, 0.1141, 0.6164]], "relaxed_in": "r²SCAN", "starting_structure": "a calculated one from the Alexandria database", "slab": {"atoms": 36, "thickness_A": 13.5, "surface_cell": {"a": 5.52, "b": 5.56, "gamma": 90.0}}}, "ground_state": {"method": "r²SCAN", "program": "dft", "energy_above_hull_meV_per_atom": 91, "magnetic_order": "antiferromagnetic"}, "run_times": {"this_property": ["The learned potential PET-OMat, first guess at the structure, which DFT may not use (36 atoms): 10 s on 4 vCPUs (AMD EPYC).", "The learned potential PET-OMat, screening and relaxations of candidate slabs, 4 runs: from 68 s (at most 96 atoms, 1 face) to 5.0 min (at most 117 atoms, 5 faces) on 16 vCPUs, summing to 10 min.", "r²SCAN relaxation in a fixed cell (36 atoms, 49 k-points, spin-polarised, cell with vacuum, 5 steps): 53 s on 16 vCPUs (Intel Xeon 6975P-C).", "r²SCAN single point (36 atoms, 100 k-points, spin-polarised, cell with vacuum): 2.9 min on 16 vCPUs (AMD EPYC).", "r²SCAN single point (36 atoms, 500 k-points, spin-polarised): 5 s on one H100 GPU.", "r²SCAN relaxation in a fixed cell, 4 runs (72 atoms, 21 k-points, spin-polarised, cell with vacuum): from 7.8 min to 16 min (both of those: 6 steps) on 16 vCPUs (Intel Xeon), summing to 50 min.", "r²SCAN single point, 6 runs (spin-polarised): from 81 s (36 atoms, 600 k-points) to 21 min (72 atoms, 40 k-points, cell with vacuum) on 16 vCPUs (Intel Xeon), summing to 40 min.", "Together these used 28 vCPU-hours and 5 s of an H100.", "These runs were for 5 cuts of its faces together."]}}